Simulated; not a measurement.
{"material": "amorphous Ge₀.₉La₀.₁O₁.₄₂N₀.₃₅ on GaN", "family": "amorphous insulators on GaN and silicon carbide", "design": {"channel": "GaN", "host": "Ge", "guest": "La", "share": 0.1, "nitrogen": 0.2}, "what": "one cell of amorphous Ge₀.₉La₀.₁O₁.₄₂N₀.₃₅", "formula": "La4Ge36N14O57", "method": "Quenched from the melt with the learned potential PET-MAD, which also gave the vibrations, and relaxed with its cell in r²SCAN (our DFT code). The gap with vibrations is from one snapshot, so its difference from the gap at rest is noisy. A gap is at Γ. It passes over one filled level for every 20 anions, and up to as many empty ones that are spread over fewer than ten atoms. The optical permittivity is from r²SCAN in VASP.", "check_against_measurements": {"summary": "Barriers for holes were compared with 18 photoemission values from three groups, mostly of simple oxides on GaN. A change of insulator within one group's values was 0.63 eV off, against 1.03 eV for predicting no change, but among the metal oxides alone it was hardly better than predicting no change. Barriers for electrons failed the same check (1.6 eV off, no better than no change), and oxynitrides, the interface's own dipole and the other properties are unchecked.", "properties": {"barrier for holes": {"bar": "missed, with an error in a change of 0.63 eV, where 0.5 was allowed and predicting no change gives 1.03", "least_change_taken_as_resolved": "0.65 eV"}}, "failed": {"barrier for electrons": "an error in a change of 1.63 eV, against a bar of 0.50 and 1.60 for predicting no change"}}, "known_limit": "Against 12 measured cases on GaN and SiC, ten of this method's conduction edges were within about 0.8 eV, as often high as low. MgO's was about 3 eV too low, and that of an oxide of Al and Ti 1.5 eV too high. So a change in the barrier for electrons between insulators was no better than predicting none.", "caveats": ["By our own rule, a cell is partly crystallised if its cations' strongest Bragg peak is over half a perfect crystal's. Glassy ones have 0.15 to 0.4 of it, and some lie between.", "The hybrid's gaps of these glasses can miss those of real films by about 2 eV either way. Silica's is 9.9 eV against a measured 8.9 (Afanas'ev and Stesmans, 2000), and MgO's barriers on GaN are 2.3 eV for holes and 0.1 for electrons, against a measured 1.2 and 2.8 (Supardan and colleagues, 2019)."], "quench_ps": 14.7, "partly_crystallised": false, "density_g_cm3": 4.259, "optical_permittivity_zz": 3.222, "gap_ev": {"r2scan": 2.902, "hse06": 3.886, "dielectric_dependent_pbe0": 5.183, "dielectric_dependent_pbe0_with_vibrations": 5.034}, "cations": {"Ge": {"anions_around": 4.056, "median_bond_angstrom": 1.775}, "La": {"anions_around": 6.75, "median_bond_angstrom": 2.591}}, "largest_force_left_ev_angstrom": 0.049, "structure_from_learned_potential": {"lattice_angstrom": [[11.86, 0.0, 0.0], [0.0, 11.86, 0.0], [0.0, 0.0, 11.86]], "sites_fractional": [["O", 0.8654, 0.15, 0.2196], ["O", 0.7021, 0.5834, 0.3808], ["O", 0.891, 0.2017, 0.5066], ["Ge", 0.9391, 0.3387, 0.5441], ["O", 0.4333, 0.5844, 0.7768], ["Ge", 0.0568, 0.9594, 0.6513], ["Ge", 0.9634, 0.7591, 0.8029], ["O", 0.3385, 0.8172, 0.4463], ["La", 0.6959, 0.9271, 0.2709], ["O", 0.0177, 0.7766, 0.1844], ["O", 0.7961, 0.8614, 0.8925], ["O", 0.9016, 0.6356, 0.5222], ["N", 0.3993, 0.9846, 0.9458], ["N", 0.3611, 0.3614, 0.8354], ["O", 0.5631, 0.4265, 0.6923], ["Ge", 0.954, 0.4544, 0.2006], ["Ge", 0.81, 0.9766, 0.7895], ["Ge", 0.9087, 0.0998, 0.0821], ["O", 0.9615, 0.8665, 0.5618], ["Ge", 0.4843, 0.8687, 0.9777], ["O", 0.6365, 0.272, 0.1373], ["Ge", 0.7653, 0.263, 0.2198], ["Ge", 0.7197, 0.949, 0.9855], ["Ge", 0.4215, 0.7105, 0.844], ["O", 0.8155, 0.6668, 0.1171], ["N", 0.9382, 0.5716, 0.3021], ["O", 0.7301, 0.3073, 0.8228], ["O", 0.5001, 0.4111, 0.4387], ["Ge", 0.3062, 0.296, 0.9631], ["O", 0.7286, 0.0161, 0.445], ["N", 0.5068, 0.944, 0.5782], ["O", 0.2146, 0.6179, 0.9888], ["Ge", 0.6285, 0.6782, 0.4655], ["O", 0.5274, 0.8167, 0.8398], ["N", 0.2643, 0.8056, 0.1818], ["O", 0.0942, 0.4788, 0.847], ["Ge", 0.8584, 0.763, 0.5831], ["N", 0.0037, 0.5198, 0.07], ["Ge", 0.3969, 0.4445, 0.3331], ["N", 0.243, 0.156, 0.9334], ["O", 0.6639, 0.1518, 0.5918], ["Ge", 0.2762, 0.6833, 0.4351], ["N", 0.4169, 0.7275, 0.0002], ["N", 0.4127, 0.2282, 0.052], ["O", 0.0352, 0.2555, 0.8801], ["Ge", 0.0932, 0.1191, 0.9019], ["Ge", 0.3124, 0.3124, 0.6955], ["Ge", 0.1379, 0.8123, 0.2639], ["Ge", 0.8993, 0.6103, 0.0048], ["O", 0.2518, 0.6467, 0.5772], ["O", 0.5735, 0.4682, 0.931], ["O", 0.8796, 0.1102, 0.7837], ["Ge", 0.4843, 0.471, 0.571], ["O", 0.2197, 0.3891, 0.0397], ["Ge", 0.1303, 0.4942, 0.9892], ["Ge", 0.1339, 0.3202, 0.3524], ["O", 0.9633, 0.9071, 0.7722], ["O", 0.7515, 0.9359, 0.6613], ["O", 0.102, 0.9402, 0.3291], ["O", 0.1666, 0.305, 0.687], ["O", 0.7153, 0.7677, 0.5434], ["O", 0.5321, 0.6135, 0.5574], ["O", 0.8034, 0.9822, 0.1035], ["O", 0.4871, 0.9706, 0.3232], ["Ge", 0.646, 0.0013, 0.5791], ["Ge", 0.3415, 0.0891, 0.0359], ["O", 0.3052, 0.0473, 0.1753], ["O", 0.2747, 0.3617, 0.355], ["N", 0.6911, 0.0525, 0.8771], ["O", 0.1188, 0.175, 0.3392], ["O", 0.3482, 0.4293, 0.609], ["La", 0.6547, 0.4938, 0.0993], ["O", 0.8148, 0.794, 0.3154], ["Ge", 0.2843, 0.7144, 0.0728], ["Ge", 0.4683, 0.8827, 0.4464], ["O", 0.6075, 0.8859, 0.0644], ["O", 0.0669, 0.3657, 0.2304], ["La", 0.3401, 0.0113, 0.74], ["O", 0.7013, 0.2334, 0.3531], ["O", 0.0849, 0.0622, 0.5454], ["O", 0.3076, 0.78, 0.7781], ["O", 0.2982, 0.0543, 0.4195], ["Ge", 0.0568, 0.3542, 0.7725], ["O", 0.1874, 0.8835, 0.6318], ["N", 0.4719, 0.4317, 0.2019], ["Ge", 0.7531, 0.1672, 0.4722], ["N", 0.0275, 0.0437, 0.0153], ["Ge", 0.8445, 0.5487, 0.4187], ["O", 0.8303, 0.2067, 0.0112], ["O", 0.0614, 0.374, 0.469], ["O", 0.4595, 0.1968, 0.2908], ["O", 0.3613, 0.5871, 0.365], ["O", 0.8496, 0.7067, 0.7248], ["Ge", 0.2052, 0.743, 0.6765], ["Ge", 0.3805, 0.0742, 0.2984], ["Ge", 0.9006, 0.7066, 0.2375], ["Ge", 0.4884, 0.2831, 0.1718], ["O", 0.9782, 0.716, 0.9398], ["Ge", 0.4822, 0.4502, 0.8223], ["O", 0.1278, 0.0445, 0.7686], ["O", 0.0807, 0.6986, 0.7356], ["O", 0.5639, 0.7815, 0.3805], ["O", 0.3668, 0.1805, 0.6704], ["O", 0.7947, 0.5413, 0.9319], ["La", 0.7665, 0.4717, 0.7518], ["Ge", 0.1479, 0.0514, 0.4125], ["O", 0.8245, 0.4191, 0.4859], ["N", 0.9371, 0.3827, 0.6868], ["Ge", 0.7783, 0.1831, 0.874], ["N", 0.8131, 0.4014, 0.1911], ["O", 0.1466, 0.709, 0.3729]]}, "structure_after_r2scan": {"lattice_angstrom": [[11.662, -0.117, 0.328], [-0.117, 11.995, -0.115], [0.328, -0.115, 11.937]], "sites_fractional": [["O", 0.8646, 0.1365, 0.2221], ["O", 0.7005, 0.574, 0.4094], ["O", 0.8894, 0.1969, 0.5042], ["Ge", 0.9401, 0.3292, 0.5515], ["O", 0.4105, 0.5855, 0.7733], ["Ge", 0.0576, 0.9584, 0.6466], ["Ge", 0.9348, 0.7901, 0.8258], ["O", 0.3359, 0.8072, 0.4445], ["La", 0.7039, 0.9184, 0.2735], ["O", 0.0119, 0.7639, 0.1951], ["O", 0.7929, 0.871, 0.8779], ["O", 0.895, 0.615, 0.5461], ["N", 0.4115, 0.9895, 0.9295], ["N", 0.3787, 0.356, 0.8297], ["O", 0.5726, 0.4452, 0.6774], ["Ge", 0.9587, 0.4505, 0.2022], ["Ge", 0.8021, 0.0028, 0.7806], ["Ge", 0.9175, 0.089, 0.0836], ["O", 0.9672, 0.8522, 0.564], ["Ge", 0.4878, 0.8716, 0.964], ["O", 0.6418, 0.2528, 0.1331], ["Ge", 0.7708, 0.2539, 0.2129], ["Ge", 0.7235, 0.9511, 0.9869], ["Ge", 0.4176, 0.7156, 0.8335], ["O", 0.8125, 0.6506, 0.132], ["N", 0.9338, 0.5604, 0.3125], ["O", 0.7268, 0.3284, 0.8796], ["O", 0.5026, 0.4201, 0.4304], ["Ge", 0.3169, 0.2971, 0.9598], ["O", 0.7235, 0.0233, 0.4394], ["N", 0.4975, 0.9486, 0.5729], ["O", 0.2144, 0.6237, 0.9766], ["Ge", 0.6312, 0.6847, 0.4782], ["O", 0.5352, 0.813, 0.8272], ["N", 0.2617, 0.7976, 0.1874], ["O", 0.0973, 0.4755, 0.8461], ["Ge", 0.863, 0.7507, 0.5947], ["N", 0.0131, 0.5264, 0.0758], ["Ge", 0.3987, 0.4433, 0.3291], ["N", 0.2515, 0.1581, 0.9307], ["O", 0.6509, 0.1631, 0.5836], ["Ge", 0.2639, 0.6776, 0.4413], ["N", 0.4092, 0.7381, 0.9874], ["N", 0.4177, 0.2297, 0.0489], ["O", 0.0414, 0.2546, 0.8857], ["Ge", 0.1018, 0.1202, 0.8967], ["Ge", 0.3224, 0.3089, 0.6934], ["Ge", 0.131, 0.8046, 0.2717], ["Ge", 0.9099, 0.6174, 0.0157], ["O", 0.2277, 0.6474, 0.5838], ["O", 0.5862, 0.5052, 0.8998], ["O", 0.8661, 0.1404, 0.7755], ["Ge", 0.4857, 0.4801, 0.563], ["O", 0.2301, 0.3966, 0.0326], ["Ge", 0.1375, 0.4952, 0.9843], ["Ge", 0.1355, 0.3145, 0.3494], ["O", 0.9483, 0.9309, 0.7619], ["O", 0.7368, 0.9587, 0.6608], ["O", 0.0895, 0.9368, 0.3256], ["O", 0.1739, 0.2976, 0.6904], ["O", 0.7172, 0.7636, 0.565], ["O", 0.5104, 0.6265, 0.5527], ["O", 0.8101, 0.9699, 0.1009], ["O", 0.4877, 0.9582, 0.3176], ["Ge", 0.6359, 0.0135, 0.5743], ["Ge", 0.351, 0.0896, 0.025], ["O", 0.3171, 0.0353, 0.1617], ["O", 0.2815, 0.3466, 0.3474], ["N", 0.6961, 0.0619, 0.8933], ["O", 0.1136, 0.1704, 0.3344], ["O", 0.3516, 0.4279, 0.6103], ["La", 0.6706, 0.4554, 0.064], ["O", 0.8072, 0.7812, 0.3316], ["Ge", 0.2772, 0.7194, 0.0674], ["Ge", 0.4645, 0.879, 0.4453], ["O", 0.6039, 0.8856, 0.0573], ["O", 0.0731, 0.3658, 0.2319], ["La", 0.3424, 0.0129, 0.7324], ["O", 0.7035, 0.2413, 0.3505], ["O", 0.0759, 0.0594, 0.5415], ["O", 0.3107, 0.7883, 0.7667], ["O", 0.291, 0.0443, 0.4068], ["Ge", 0.0597, 0.349, 0.7753], ["O", 0.1898, 0.8865, 0.6256], ["N", 0.4805, 0.4229, 0.1981], ["Ge", 0.7493, 0.1742, 0.4653], ["N", 0.0313, 0.0342, 0.0013], ["Ge", 0.8422, 0.5347, 0.4352], ["O", 0.8427, 0.1995, 0.0238], ["O", 0.0644, 0.368, 0.4711], ["O", 0.465, 0.1815, 0.284], ["O", 0.3422, 0.5774, 0.3647], ["O", 0.8471, 0.7087, 0.7384], ["Ge", 0.1946, 0.7518, 0.6834], ["Ge", 0.3833, 0.0595, 0.2873], ["Ge", 0.8924, 0.6912, 0.2518], ["Ge", 0.4904, 0.2749, 0.1725], ["O", 0.9583, 0.7439, 0.96], ["Ge", 0.4844, 0.4653, 0.809], ["O", 0.1328, 0.0471, 0.7627], ["O", 0.0704, 0.7373, 0.7661], ["O", 0.5751, 0.7846, 0.3905], ["O", 0.3761, 0.18, 0.6602], ["O", 0.8176, 0.5439, 0.9315], ["La", 0.7752, 0.4822, 0.7565], ["Ge", 0.1392, 0.0485, 0.4052], ["O", 0.8226, 0.4071, 0.5019], ["N", 0.9384, 0.3728, 0.6947], ["Ge", 0.7799, 0.1972, 0.8928], ["N", 0.8209, 0.3901, 0.1816], ["O", 0.1352, 0.7097, 0.3835]]}, "run_times": ["r²SCAN and HSE06 on the channel's crystal in our DFT code (4 atoms): 11 s on 16 vCPUs (Intel Xeon).", "melt, quench and vibrations of the glass with PET-MAD, 6 runs (111 atoms): 2,369 to 2,764 s each on 4 vCPUs (AMD EPYC).", "r²SCAN relaxation of the glass in our DFT code, 6 runs (111 atoms): 261 to 869 s each on 16 vCPUs (AMD EPYC, Intel Xeon).", "levels of the glass in our DFT code, once with HSE06 and twice with dielectric-dependent PBE0, 6 runs (111 atoms): 520 to 758 s each on 16 vCPUs (AMD EPYC, Intel Xeon).", "melt and quench of the insulator on the channel with PET-MAD, 10 runs (290 atoms): 1,099 to 2,039 s each on 16 vCPUs (AMD EPYC).", "r²SCAN relaxation of the stack in our DFT code, 10 runs (380 atoms): 411 to 968 s each on 16 vCPUs (AMD EPYC, Intel Xeon)."]}